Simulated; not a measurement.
{"conductor": "OsAl (CsCl type)", "space_group": "Pm-3m (221)", "shape": "a free-standing (110) film", "atoms_in_the_bare_cut's_repeat": "Al19Os19", "nominal_thickness_nm_at_r²SCAN's_lattice": 4.03, "series": ["The (110) films of OsAl (CsCl type)"], "about": "The ballistic conductance counts the channels that are open along the current, with the atoms at rest. It's the most that this perfect periodic structure could pass, with ideal contacts, and isn't a resistivity: a real line conducts far less once it's longer than a mean free path, and roughness can scatter its surface's states most.", "method": "Plane-wave PAW DFT in VASP, in r²SCAN, PBEsol, RPBE and PBEsol+SOC, at 450 eV, with the datasets Al and Os, about 15 Å of vacuum and no dipole correction. The structure is r²SCAN's, and in PBEsol and RPBE it's scaled evenly to that method's own bulk volume, without being relaxed again. PBEsol+SOC adds spin–orbit coupling to PBEsol's converged potential, without further self-consistency. The self-consistent run, which gives the work function, has a Gaussian smearing of 0.06 eV, and k-points that span 60 Å or more. In its fixed potential we took the bands and their slopes at 165 k-points in r²SCAN. Our own script then continued each level linearly across its cell of that mesh, found the chemical potential at 300 K, and averaged the number of open channels over the electrons' energies. The bulk's values are calculated likewise, along the same direction. The nominal thickness is that of a layer that holds the conductor's atoms at the bulk's mean volume for an atom. The excess energy is at 0 K, over as much of the bulk crystal as its atoms make. 1 fΩ m² is 10⁻¹⁵ Ω m², and one quantum is 77.5 µS.", "structure_found_by": "It's a flat cut through the crystal. It keeps r²SCAN's bulk lattice along its plane, in the shortest repeat. PBEsol relaxed all its atoms, both as cut and from a shaken start with no symmetry. The shaken one ended no lower, to within 11 meV, so r²SCAN then relaxed the other. Longer repeats and other packings weren't searched, so it needn't be the lowest form, and a real film might reconstruct or break up. r²SCAN's relaxation has 0.1 eV of smearing, and k-points that span 40 Å or more. With those it also tried a start with parallel moments and one with mixed signs. No moment of 0.1 μB stayed that lowers the cell by 3 meV, so the final runs start with no spin.", "tests": "Our sums gave free electrons' exact conductance within 1% in one, two and three dimensions, but they can miscount at a node or a small gap, usually upwards, unless the mesh there is very fine. Several metals' bulk conductances are within about 1% of those that a second code, our DFT code, gave by another method, and CoSi's and CuAl2's within 3%. A finer mesh moved most tested bulks' by at most about 1%. In seven films, of Cu, Ru, Mo, NiAl, MoP, CoSi and NbAs, a cutoff of 600 eV, 5 Å more vacuum, denser k-points or a finer mesh for the bands moved r²SCAN's conductance by at most 1.1%, its excess energy by 0.4% and its work function by 0.03 eV (0.7%). ", "lab_check": "The conductance hasn't been checked against measurements. The work functions missed our check, on 24 clean faces of ten elements, in films of 1.5 nm or more, against Derry, Kern and Worth's recommended values (as arXiv:1902.07811 quotes them). On average r²SCAN's were 0.28 eV (5.9%) off, PBEsol's 0.20 eV (4.2%) and RPBE's 0.41 eV (8.7%), mostly too low, where our mark was 5%. Their changes between faces were 38 to 43% off, against a mark of 35%, though about 89% had the right sign.", "results": {"r²SCAN": {"ballistic_conductance_along": {"[001]": {"in_quanta_of_2e2_over_h_per_nm_of_width": 59.8, "per_area_of_the_cross_section_per_fOhm_m2": 1.15, "the_bulk's_per_fOhm_m2": 1.26, "over_the_bulk's": 0.914, "quanta_with_the_chemical_potential_shifted_by_eV": {"-0.2": 63.9, "-0.1": 61.2, "+0.1": 58.2, "+0.2": 54.9}, "conductivity_over_the_bulk's_if_all_states_had_one_lifetime": 0.77}, "[1-10]": {"in_quanta_of_2e2_over_h_per_nm_of_width": 48.0, "per_area_of_the_cross_section_per_fOhm_m2": 0.923, "the_bulk's_per_fOhm_m2": 1.36, "over_the_bulk's": 0.68, "quanta_with_the_chemical_potential_shifted_by_eV": {"-0.2": 52.1, "-0.1": 50.1, "+0.1": 47.2, "+0.2": 45.1}, "conductivity_over_the_bulk's_if_all_states_had_one_lifetime": 0.549}}, "density_of_states_at_the_chemical_potential_per_eV_and_atom_of_the_conductor": 0.656, "the_bulk's_density_of_states": 0.623, "work_function_eV": 4.88, "excess_energy_eV_per_atom": 0.11, "excess_energy_per_nominal_surface_J_m2": 2.64}, "PBEsol": {"lengths_scaled_by": 0.9991, "ballistic_conductance_along": {"[001]": {"in_quanta_of_2e2_over_h_per_nm_of_width": 61.2, "per_area_of_the_cross_section_per_fOhm_m2": 1.18, "the_bulk's_per_fOhm_m2": 1.27, "over_the_bulk's": 0.931, "quanta_with_the_chemical_potential_shifted_by_eV": {"-0.2": 63.8, "-0.1": 61.0, "+0.1": 58.3, "+0.2": 53.8}, "conductivity_over_the_bulk's_if_all_states_had_one_lifetime": 0.797}, "[1-10]": {"in_quanta_of_2e2_over_h_per_nm_of_width": 47.9, "per_area_of_the_cross_section_per_fOhm_m2": 0.923, "the_bulk's_per_fOhm_m2": 1.37, "over_the_bulk's": 0.673, "quanta_with_the_chemical_potential_shifted_by_eV": {"-0.2": 51.6, "-0.1": 49.4, "+0.1": 46.4, "+0.2": 44.8}, "conductivity_over_the_bulk's_if_all_states_had_one_lifetime": 0.532}}, "density_of_states_at_the_chemical_potential_per_eV_and_atom_of_the_conductor": 0.699, "the_bulk's_density_of_states": 0.643, "work_function_eV": 4.97, "excess_energy_eV_per_atom": 0.113, "excess_energy_per_nominal_surface_J_m2": 2.7}, "RPBE": {"lengths_scaled_by": 1.0117, "ballistic_conductance_along": {"[001]": {"in_quanta_of_2e2_over_h_per_nm_of_width": 60.0, "per_area_of_the_cross_section_per_fOhm_m2": 1.14, "the_bulk's_per_fOhm_m2": 1.23, "over_the_bulk's": 0.925, "quanta_with_the_chemical_potential_shifted_by_eV": {"-0.2": 63.4, "-0.1": 60.4, "+0.1": 57.0, "+0.2": 53.0}, "conductivity_over_the_bulk's_if_all_states_had_one_lifetime": 0.789}, "[1-10]": {"in_quanta_of_2e2_over_h_per_nm_of_width": 46.8, "per_area_of_the_cross_section_per_fOhm_m2": 0.89, "the_bulk's_per_fOhm_m2": 1.33, "over_the_bulk's": 0.668, "quanta_with_the_chemical_potential_shifted_by_eV": {"-0.2": 51.1, "-0.1": 48.8, "+0.1": 45.8, "+0.2": 43.5}, "conductivity_over_the_bulk's_if_all_states_had_one_lifetime": 0.53}}, "density_of_states_at_the_chemical_potential_per_eV_and_atom_of_the_conductor": 0.73, "the_bulk's_density_of_states": 0.683, "work_function_eV": 4.73, "excess_energy_eV_per_atom": 0.096, "excess_energy_per_nominal_surface_J_m2": 2.24}, "PBEsol+SOC": {"lengths_scaled_by": 0.9991, "ballistic_conductance_along": {"[001]": {"in_quanta_of_2e2_over_h_per_nm_of_width": 56.0, "per_area_of_the_cross_section_per_fOhm_m2": 1.08, "the_bulk's_per_fOhm_m2": 1.21, "over_the_bulk's": 0.89, "quanta_with_the_chemical_potential_shifted_by_eV": {"-0.2": 57.2, "-0.1": 56.1, "+0.1": 54.0, "+0.2": 48.9}, "conductivity_over_the_bulk's_if_all_states_had_one_lifetime": 0.728}, "[1-10]": {"in_quanta_of_2e2_over_h_per_nm_of_width": 43.5, "per_area_of_the_cross_section_per_fOhm_m2": 0.838, "the_bulk's_per_fOhm_m2": 1.25, "over_the_bulk's": 0.67, "quanta_with_the_chemical_potential_shifted_by_eV": {"-0.2": 46.3, "-0.1": 44.9, "+0.1": 42.8, "+0.2": 40.6}, "conductivity_over_the_bulk's_if_all_states_had_one_lifetime": 0.544}}, "density_of_states_at_the_chemical_potential_per_eV_and_atom_of_the_conductor": 0.673, "the_bulk's_density_of_states": 0.63}}, "agreement_on_the_conductance_per_area": {"[001]": {"range_across_methods_as_percent_of_their_mean": 9, "it_is": "below the bulk's in every method"}, "[1-10]": {"range_across_methods_as_percent_of_their_mean": 10, "it_is": "below the bulk's in every method"}}, "inside_the_film": {"about": "In r²SCAN. The shares of the conductance along [001] weigh each state by its projections on the atoms' spheres, which favour d orbitals.", "layers": 19, "spacings_of_the_top_layers_in_the_bulk_and_here_A": [[2.12, 2.119], [2.12, 2.105], [2.12, 2.121]], "percent_of_the_conductance_by_layer_from_the_top": [["AlOs", 6.5], ["AlOs", 5.6], ["AlOs", 4.6], ["AlOs", 5.0], ["AlOs", 5.2], ["AlOs", 5.2], ["AlOs", 5.1], ["AlOs", 5.1], ["AlOs", 5.1], ["AlOs", 5.1], ["AlOs", 5.1], ["AlOs", 5.2], ["AlOs", 5.1], ["AlOs", 5.2], ["AlOs", 5.2], ["AlOs", 5.0], ["AlOs", 4.6], ["AlOs", 5.6], ["AlOs", 6.5]], "surface_states": {"about": "States with over three quarters of their weight within 5 Å of the outermost atoms. We haven't tested which of them are topological.", "percent_of_the_conductance": 2, "percent_of_the_atoms_that_lie_there": 32}}, "structure_in_r²SCAN": {"repeat_A": [[2.9976, 0.0, 0.0], [0.0, 4.2392, 0.0]], "currents'_directions": {"[001]": [1.0, 0.0, 0.0], "[1-10]": [0.0, 1.0, 0.0]}, "atoms_A": [["Os", 1.499, 2.12, 7.557], ["Al", 0.0, 0.0, 7.513], ["Os", 1.499, 0.0, 9.661], ["Al", 0.0, 2.12, 9.646], ["Os", 1.499, 2.12, 11.752], ["Al", 0.0, 0.0, 11.765], ["Os", 1.499, 0.0, 13.878], ["Al", 0.0, 2.12, 13.882], ["Os", 1.499, 2.12, 16.003], ["Al", 0.0, 0.0, 15.998], ["Os", 1.499, 0.0, 18.118], ["Al", 0.0, 2.12, 18.126], ["Os", 1.499, 2.12, 20.245], ["Al", 0.0, 0.0, 20.236], ["Os", 1.499, 0.0, 22.359], ["Al", 0.0, 2.12, 22.363], ["Os", 1.499, 2.12, 24.48], ["Al", 0.0, 0.0, 24.48], ["Os", 1.499, 0.0, 26.6], ["Al", 0.0, 2.12, 26.6], ["Os", 1.499, 2.12, 28.72], ["Al", 0.0, 0.0, 28.72], ["Os", 1.499, 0.0, 30.841], ["Al", 0.0, 2.12, 30.837], ["Os", 1.499, 2.12, 32.955], ["Al", 0.0, 0.0, 32.964], ["Os", 1.499, 0.0, 35.082], ["Al", 0.0, 2.12, 35.074], ["Os", 1.499, 2.12, 37.197], ["Al", 0.0, 0.0, 37.202], ["Os", 1.499, 0.0, 39.322], ["Al", 0.0, 2.12, 39.318], ["Os", 1.499, 2.12, 41.448], ["Al", 0.0, 0.0, 41.435], ["Os", 1.499, 0.0, 43.539], ["Al", 0.0, 2.12, 43.554], ["Os", 1.499, 2.12, 45.643], ["Al", 0.0, 0.0, 45.687]]}, "run_times": ["r²SCAN relaxation of a bulk crystal, in VASP (2 atoms): 13 s on 16 vCPUs (AMD EPYC).", "r²SCAN bands of a bulk crystal, in VASP (2 atoms): 427 s on 16 vCPUs (AMD EPYC).", "PBEsol relaxation of a bulk crystal, in VASP, 2 runs (2 atoms): 7 to 10 s each on 16 vCPUs (AMD EPYC, Intel Xeon).", "PBEsol bands of a bulk crystal, in VASP (2 atoms): 176 s on 16 vCPUs (AMD EPYC).", "RPBE relaxation of a bulk crystal, in VASP, 2 runs (2 atoms): 8 to 12 s each on 16 vCPUs (AMD EPYC).", "RPBE bands of a bulk crystal, in VASP (2 atoms): 134 s on 16 vCPUs (Intel Xeon).", "PBEsol bands with spin–orbit coupling of a bulk crystal, in VASP (2 atoms): 697 s on 16 vCPUs (AMD EPYC).", "PBEsol relaxation of a film, in VASP, 2 runs (38 atoms): 806 to 2,476 s each on 32 vCPUs (AMD EPYC, Intel Xeon).", "r²SCAN relaxation of a film, in VASP (38 atoms): 2,093 s on 32 vCPUs (AMD EPYC).", "r²SCAN single point of a film, in VASP, 2 runs (38 atoms): 8,848 to 13,879 s each on 32 vCPUs (AMD EPYC).", "r²SCAN bands of a film, in VASP (38 atoms): 6,857 s on 32 vCPUs (AMD EPYC).", "r²SCAN single point of a bulk crystal, in VASP (2 atoms): 202 s on 16 vCPUs (AMD EPYC).", "PBEsol bands of a film, in VASP (38 atoms): 4,150 s on 32 vCPUs (AMD EPYC).", "PBEsol single point of a bulk crystal, in VASP (2 atoms): 40 s on 16 vCPUs (Intel Xeon).", "RPBE bands of a film, in VASP (38 atoms): 3,621 s on 32 vCPUs (AMD EPYC).", "RPBE single point of a bulk crystal, in VASP (2 atoms): 67 s on 16 vCPUs (Intel Xeon).", "PBEsol bands with spin–orbit coupling of a film, in VASP (38 atoms): 8,911 s on 32 vCPUs (Intel Xeon)."]}